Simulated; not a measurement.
{"formula": "Sr2Pb3", "space_group": "P4/mbm", "property": "phonon-limited electrical resistivity", "method": {"name": "Harmonic phonons and their coupling to the electrons by linear response in r²SCAN, without spin–orbit coupling, and then the Boltzmann equation, whose result our own script scales to the converged plasma energy", "program": "dft", "known_error": "In our tests it gave 0.35 to 1.6 times the measured resistivities of 37 compounds, and typically 0.85 times."}, "notes": ["The mesh of phonons stands for a supercell 12 Å wide. The electrons' smearing of 0.4 eV, with which the phonons were calculated, can hide a weak charge-density wave. For the sums over the Fermi surface, the phonons and their coupling were interpolated onto a much denser mesh.", "The resistivity that is given without an axis is the inverse of the conductivity's mean over directions, the mean free path is a mean too, and the plasma energy a root mean square.", "Spin–orbit coupling is left out, which may matter with Pb.", "In our tests on 20 superconductors, λ in r²SCAN was typically 1.5 times the value inferred from experiment."], "structure": {"cell": {"a": 8.368, "c": 4.987}, "sites": [["Sr", "4g", 0.1731, 0.6731, 0], ["Pb", "2b", 0, 0, 0.5], ["Pb", "4h", 0.3715, 0.8715, 0.5]], "relaxed_in": "r²SCAN", "starting_structure": "a measured one from the Crystallography Open Database"}, "values": {"resistivity_300K_microohm_cm": 64, "resistivity_by_axis_300K_microohm_cm": {"a": 59, "c": 76}, "resistivity_rise_300K_percent_per_K": 0.34, "resistivity_77K_microohm_cm": 15, "resistivity_of_8nm_wire_along_best_of_three_axes_300K_microohm_cm": 81, "current_weighted_mean_free_path_300K_nm": 3.7, "drude_lifetime_300K_fs": 5.0, "electronic_thermal_conductivity_by_wiedemann_franz_300K_W_per_m_K": 12, "plasma_energy_eV": 3.9, "plasma_energy_by_axis_eV": {"a": 4.0, "c": 3.6}, "root_mean_square_fermi_speed_1e6_m_per_s": 0.64, "states_of_both_spins_at_fermi_level_per_eV_per_atom": 0.49, "electron_phonon_coupling_lambda": 0.78, "transport_electron_phonon_coupling": 0.81, "phonon_energy_below_which_half_of_the_transport_coupling_lies_meV": 4.8, "phonon_energy_below_which_half_of_the_resistivity_at_77K_lies_meV": 4.6}, "ground_state": {"method": "r²SCAN", "program": "dft", "energy_above_hull_meV_per_atom": 11, "magnetic_order": "none"}, "notes_on_the_results": {"notes": ["In μΩ cm, the resistivity is 1207 times the transport coupling, λ_tr, over the square of the plasma energy in eV, times 0.99 for how fully 300 K excites the phonons, and times 0.99 for the rest: the current favours the states that scatter least, and the bands change within kT of the Fermi level. The rise with temperature and the value at 77 K are by Ziman's formula, which at 77 K lay 10 to 80% above the full Boltzmann equation in our tests.", "The wire is a square one along a, the best of three directions at right angles, whose walls scatter every electron diffusely. Wires in other directions may differ: in our two tests on cubic metals, they gave up to 7% more in NiAl, and about twice as much in ReO₃.", "The mean free path isn't scaled to the converged plasma energy, and its convergence with the mesh for the Fermi surface wasn't checked. With an eighth of the points on the mesh for the Fermi surface, the resistivity comes out 2% higher, and changes by up to 3% along single directions, and the wire's differs by 2%. The full mesh's density of states is within 3% of the converged one. The phonons' own mesh wasn't refined. At q = (0.5, 0, 0), q = (0.5, 0, 0.5), q = (0.5, 0.5, 0) and q = (0.5, 0.5, 0.5) in the reciprocal axes of the cell that is given, where a distortion would double the primitive cell, the phonons are merely interpolated, so an instability there could be missed."]}, "run_times": {"this_property": ["r²SCAN single point, 2 runs (10 atoms): 7 s (24 k-points) and 21 s (250 k-points) on 4 vCPUs (Intel Xeon).", "r²SCAN relaxation (10 atoms, 128 k-points, 2 steps): 6 s on 16 vCPUs (AMD EPYC).", "r²SCAN DFPT electron–phonon coupling with its ground state, Boltzmann resistivity and Eliashberg equations (10 atoms, 108 k-points, 4-point q-mesh, 2,048-point fine k- and q-mesh): 59 min on 60 vCPUs (Intel Xeon).", "Together these used 59 vCPU-hours."]}}